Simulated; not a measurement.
{"formula": "HfP2S6", "space_group": "R3", "property": "Pockels effect", "method": {"name": "r²SCAN perturbation theory for χ⁽²⁾, the Raman tensors and the Born charges, and r²SCAN+rVV10 finite displacements for the vibrations at Γ, in a clamped cell at 0 K and at low optical frequency", "program": "The DFT code, with our own scripts for combining those by Veithen, Gonze and Ghosez's formula", "known_error": "In our tests on ten bulk crystals with gaps over 1.5 eV in r²SCAN, a main entry was typically 16% from the measured one and 0.6 to 1.3 times it, but three or four times off against films of AlN and GaN, and other entries were rougher."}, "notes": ["r is in Voigt's notation, with x along a and z along c. Symmetry gives the entries that aren't listed, and all change sign in the inverted crystal.", "Each largest value is over all polarisations of the light and directions of the field. The field's sense, which isn't given, is the one that makes r positive, and its parts' signs follow that.", "A field E changes the refractive index n by −n³rE/2.", "The values leave out spin–orbit coupling.", "The remaining notes are on the crystal's structure and ground state.", "The gap in r²SCAN+rVV10 is typically 20 to 30% too narrow, by our tests."], "structure": {"cell": {"a": 6.117, "c": 19.374}, "sites": [["Hf", "3a", 0, 0, 0], ["P", "3a", 0, 0, 0.2765], ["P", "3a", 0, 0, 0.3893], ["S", "9b", -0.001, 0.3611, 0.751], ["S", "9b", 0.0008, 0.636, 0.5816]], "relaxed_in": "r²SCAN+rVV10", "starting_structure": "a calculated one from the Alexandria database"}, "values": {"largest_r_pm_per_V": 2.95, "largest_n3r_pm_per_V": 49.2, "largest_n3r_over_the_permittivity_along_the_field_pm_per_V": 4.58, "of_the_largest_r": {"light_polarised": "at θ = 82° from z and φ = 57° from x", "field": "at θ = 89° from z and φ = −23° from x", "electrons_part_pm_per_V": 0.67, "ions_part_pm_per_V": 2.27, "clamped_permittivity_along_the_field": 10.9, "vibrations_that_give_most": [{"frequency_cm-1": 279, "part_pm_per_V": 0.87, "kinetic_energy": "88% on S"}, {"frequency_cm-1": 282, "part_pm_per_V": 0.68, "kinetic_energy": "91% on S"}, {"frequency_cm-1": 218, "part_pm_per_V": 0.46, "kinetic_energy": "73% on S and 23% on P"}]}, "of_the_largest_n3r_over_the_permittivity": {"light_polarised": "at θ = 85° from z and φ = 59° from x", "field": "at θ = 60° from z and φ = −27° from x", "refractive_index": 2.56, "r_pm_per_V": 2.58, "electrons_part_pm_per_V": 0.62, "ions_part_pm_per_V": 1.96, "clamped_permittivity_along_the_field": 9.43, "vibrations_that_give_most": [{"frequency_cm-1": 279, "part_pm_per_V": 0.78, "kinetic_energy": "88% on S"}, {"frequency_cm-1": 282, "part_pm_per_V": 0.57, "kinetic_energy": "91% on S"}]}, "r_pm_per_V": {"r22": -2.88, "r41": 0.43, "r33": 0.21, "r11": -0.07, "r51": 0.07, "r13": 0.06}, "electrons_parts_pm_per_V": {"r22": -0.68, "r41": 0.0, "r33": 0.16, "r11": -0.03, "r51": 0.09, "r13": 0.06}, "ions_parts_pm_per_V": {"r22": -2.2, "r41": 0.43, "r33": 0.05, "r11": -0.05, "r51": -0.02, "r13": 0.0}, "refractive_indices_for_light_polarised": {"across c": 2.564, "along c": 2.098}}, "ground_state": {"method": "r²SCAN+rVV10", "program": "dft", "energy_above_hull_meV_per_atom": 0, "magnetic_order": "none"}, "notes_on_the_results": {"notes": ["The electrons' response keeps r²SCAN's own gap, which is about 2.4 eV on its k-mesh, though a mesh can miss the band edges. The cell is clamped, as above its acoustic resonances, so the part that a piezoelectric strain adds is left out.", "The product n³r is largest for about the same light and field as r."]}, "run_times": {"this_property": ["r²SCAN DFPT Raman tensors and χ⁽²⁾ with their ground state (9 atoms, 4×4×4 k-mesh, further k-points of its own for the field's response): 2.7 min on 16 vCPUs (Intel Xeon).", "r²SCAN+rVV10 finite-difference Γ-point phonons with their ground state (9 atoms, 81 k-points): 52 s on 16 vCPUs (Intel Xeon).", "r²SCAN DFPT permittivity and Born charges with their ground state (9 atoms, 81 k-points, further k-points of its own for the field's response): 17 s on 16 vCPUs (Intel Xeon).", "Together these used 62 vCPU-minutes."]}}